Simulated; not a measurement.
{"material": "A free film of tetragonal (P4₂/nmc) ZrO2 with (101) faces, 6 layers of cations thick, at its crystal's own lattice, with 2 × (H2O taken up) on each face of the cell, doped with 1 × (1 Al for Zr and 1 interstitial H) in the cell", "series": ["A free film of tetragonal (P4₂/nmc) ZrO2 with (101) faces, 6 layers of cations thick, at its crystal's own lattice, with both faces ended alike, doped with 1 × (1 Al for Zr and 1 interstitial H) in the cell. What changes is the ending.", "A free film of a compound in the phase tetragonal (P4₂/nmc) with (101) faces, 6 layers of cations thick, at its crystal's own lattice, with 2 × (H2O taken up) on each face of the cell, doped with 1 × (1 Al for the host's cation and 1 interstitial H) in the cell. What changes is the compound.", "A free film of ZrO2, 6 layers of cations thick, with 4 in each, at its crystal's own lattice, with 2 × (H2O taken up) on each face of the cell, doped with 1 × (1 Al for Zr and 1 interstitial H) in the cell. What changes is the phase and its face.", "A free film of tetragonal (P4₂/nmc) ZrO2 with (101) faces, 6 layers of cations thick, at its crystal's own lattice, with 2 × (H2O taken up) on each face of the cell, doped with 1 × (a dopant's neutral group) in the cell. What changes is the dopant."], "method": "Plane-wave PAW DFT in VASP 6.6.1, with static nuclei and a 600 eV cutoff, on a neutral periodic film of Zr23AlO52H9 with 14 Å of vacuum and a dipole correction. It was cut from the crystal's r²SCAN+rVV10 structure (indexed on a cell of 3.595, 3.595 and 5.204 Å at 90.0°, 90.0° and 90.0°), with a face of 7.189 × 7.275 Å at 60.4°. Energies are on a 1×2 k-mesh that is shifted off Γ. Levels are on a 2×2 one with Γ, which can miss a band's edge, and so are HSE06's energies, as differences from r²SCAN+rVV10's. One-shot HSE06 is HSE06's energy and levels on r²SCAN+rVV10's orbitals, without self-consistency. There is no vibrational energy, substrate or electrode. The cell has 24 cation sites, 4 in each layer, so the dopants aren't dilute. At each depth the learned potential PET-MAD, with an electrostatic term of ours, searched their sites and surroundings, from the undoped film's r²SCAN+rVV10 structure. The dopants stay in the named layers of cations, or for an anion beside them, and anything that only balances their charge may lie about a layer further. The middle is only 2 layers under a face's, so it isn't the bulk. It is both central layers, which dopants may share, so the sign of the vacuum's step there can depend on which the search took. The faces' water and hydroxyls start as in the undoped film. Their protons may move, and their O may be replaced or taken, but they weren't otherwise searched again. A vacancy is the undoped film's site that ends empty, so one at an adsorbed water's or hydroxyl's place means that this has filled the vacancy in the lattice. r²SCAN+rVV10 relaxed the lowest few, with every atom free and steps from PET-MAD, and the other functionals' values are single points on the lowest that keeps the phase, or failing that the lowest. For the solution energy the undoped film takes up 1 cation of corundum and 0.5 H2O and gives off 1 cation of monoclinic ZrO2, with molecules as free ones at 0 K. By our own mark, a doped film keeps its phase if the bonds of the half of its cations that lie furthest from the dopants are, as vectors, within 0.16 Å of the undoped film's on average.", "known_errors": ["r²SCAN+rVV10's segregation energies, against 4 estimated from annealed surfaces (Y in ZrO2 and Al2O3, Ca in MgO and Mg in Al2O3): 143% off on average (our mark is 50%), and 3 are too large in size; 4 of 4 have the right sign. This missed our marks. Their trends across dopants, and the solution energies, are unchecked.", "The crystals' ionisation energies in HSE06, one-shot or self-consistent, against 9 from photoemission on oxides and GaN: 7% off on average (our mark is 10%), and 3 are too large in size; the changes between them are 71% off (mark 50%), and 24 of 27 go the right way. This missed our marks.", "A search with twice the effort, from another seed, found a lower form, by over 0.05 eV a cell, in 3 of 35 of the dopants' depths that keep their phase. The largest gain was 1.05 eV a cell, or 70% of their mean solution energy.", "With hydrogen on the faces, the levels depend on which of several nearly tied arrangements is lowest. In 33 of our first 94 watered films with several forms, those within 0.1 eV of each other differed by over 0.5 eV in the vacuum's step, and by up to 1.9 eV, or 30% of an ionisation energy.", "In PBEsol, Quantum ESPRESSO's energies for each area differ from VASP's by 1.1% on average, in 82 of our bare films.", "On average over the 319 of our bare ZrO2 films that had both, one-shot HSE06 differs from self-consistent HSE06 by 0.2% in the energy for each area, +0.05 eV (+0.6%) in the ionisation energy and +0.12 eV (+2.4%) in the gap.", "A dopant's own empty level may be further off. One-shot gaps are wider than self-consistent ones by 10% in TiO2, 32% in CeO2, and within 5% of them in our other compounds that had both.", "A doped film often has several nearly tied forms, and which is lowest can change the vacuum's step by 1 eV, or as much as its whole size."], "doubts": ["Some of these results are doubtful; see the notes after them."], "thickness_at_the_crystal's_density_nm": 1.77, "segregation_energy_eV_per_Al": {"about": "The film's energy with the dopants there, over that with them in its middle.", "in the top layer": {"r²SCAN+rVV10": -1.566, "r²SCAN": -1.427, "PBEsol": -1.681, "LDA": -2.082, "one-shot HSE06": -1.485, "methods_agree_on_the_sign": "yes"}, "in the second layer": {"r²SCAN+rVV10": -0.61, "r²SCAN": -0.552, "PBEsol": -0.627, "LDA": -0.773, "one-shot HSE06": -0.581, "methods_agree_on_the_sign": "yes"}}, "about_the_edges": "Against the vacuum beside each face. The film's own edges are its last filled and first empty levels, wherever in the film they lie.", "the_undoped_film's_own_edges_eV": {"r²SCAN+rVV10": {"top": {"ionisation_energy": 6.88, "electron_affinity": 2.27}, "bottom": {"ionisation_energy": 6.88, "electron_affinity": 2.27}, "gap": 4.61}, "one-shot HSE06": {"top": {"ionisation_energy": 7.69, "electron_affinity": 1.78}, "bottom": {"ionisation_energy": 7.69, "electron_affinity": 1.78}, "gap": 5.9}}, "about_the_sites": "Coordinations are Hoppe's effective ones, with their weighted bond lengths, and charges are Bader's.", "with_the_dopants": {"in the top layer": {"search": "PET-MAD relaxed 862 starts, of which 3 left the phase, and r²SCAN+rVV10 relaxed 3. Of PET-MAD's starts, 4 came from the forms that like dopants or hosts take. The others ended +0.03 and +0.06 eV from this one.", "r²SCAN+rVV10_change_in_the_bonds_far_from_them_A": 0.01, "that_change_in_each_layer_from_the_top_A": [0.43, 0.09, 0.02, 0.01, 0.01, 0.01], "solution_energy_eV_per_Al": {"r²SCAN+rVV10": -0.39, "r²SCAN": -0.303, "PBEsol": -0.593, "LDA": -0.943, "one-shot HSE06": -0.291, "methods_agree_on_the_sign": "yes"}, "change_from_the_undoped_film_in_the_top's_vacuum_over_the_bottom's_eV": {"r²SCAN+rVV10": 0.29, "r²SCAN": 0.29, "PBEsol": 0.28, "LDA": 0.3}, "the_film's_own_edges_eV": {"r²SCAN+rVV10": {"top": {"ionisation_energy": 6.94, "electron_affinity": 2.56}, "bottom": {"ionisation_energy": 6.65, "electron_affinity": 2.27}, "gap": 4.38}, "one-shot HSE06": {"top": {"ionisation_energy": 7.72, "electron_affinity": 2.07}, "bottom": {"ionisation_energy": 7.43, "electron_affinity": 1.79}, "gap": 5.64}}, "r²SCAN+rVV10_sites": [{"what": "Al", "depth_under_the_top_layer_A": 0.31, "coordination": 4.8, "bond_A": 1.856, "bader_charge_e": 2.51}, {"what": "H", "depth_under_the_top_layer_A": -1.82, "distances_to_those_before_A": [2.72]}]}, "in the second layer": {"search": "PET-MAD relaxed 1041 starts, of which 40 left the phase, and r²SCAN+rVV10 relaxed 5. Of PET-MAD's starts, 6 came from the forms that like dopants or hosts take. The others ended +0.04, +0.04, +0.05 and +0.05 eV from this one.", "r²SCAN+rVV10_change_in_the_bonds_far_from_them_A": 0.02, "that_change_in_each_layer_from_the_top_A": [0.38, 0.28, 0.1, 0.03, 0.01, 0.01], "solution_energy_eV_per_Al": {"r²SCAN+rVV10": 0.566, "r²SCAN": 0.572, "PBEsol": 0.461, "LDA": 0.366, "one-shot HSE06": 0.613, "methods_agree_on_the_sign": "yes"}, "change_from_the_undoped_film_in_the_top's_vacuum_over_the_bottom's_eV": {"r²SCAN+rVV10": -0.09, "r²SCAN": -0.08, "PBEsol": -0.1, "LDA": -0.12}, "the_film's_own_edges_eV": {"r²SCAN+rVV10": {"top": {"ionisation_energy": 6.71, "electron_affinity": 2.16}, "bottom": {"ionisation_energy": 6.8, "electron_affinity": 2.25}, "gap": 4.55}, "one-shot HSE06": {"top": {"ionisation_energy": 7.47, "electron_affinity": 1.67}, "bottom": {"ionisation_energy": 7.56, "electron_affinity": 1.76}, "gap": 5.8}}, "r²SCAN+rVV10_sites": [{"what": "Al", "depth_under_the_top_layer_A": 3.25, "coordination": 4.7, "bond_A": 1.865, "bader_charge_e": 2.51}, {"what": "H", "depth_under_the_top_layer_A": 1.76, "distances_to_those_before_A": [2.26]}]}, "in the middle": {"search": "PET-MAD relaxed 716 starts, of which 172 left the phase, and r²SCAN+rVV10 relaxed 6. Of PET-MAD's starts, 7 came from the forms that like dopants or hosts take. The others ended -0.12 (out of the phase), -0.12 (out of the phase), -0.12 (out of the phase), -0.12 (out of the phase) and +0.00 eV from this one.", "r²SCAN+rVV10_change_in_the_bonds_far_from_them_A": 0.12, "that_change_in_each_layer_from_the_top_A": [0.24, 0.24, 0.28, 0.1, 0.05, 0.07], "solution_energy_eV_per_Al": {"r²SCAN+rVV10": 1.177, "r²SCAN": 1.124, "PBEsol": 1.088, "LDA": 1.139, "one-shot HSE06": 1.194, "methods_agree_on_the_sign": "yes"}, "change_from_the_undoped_film_in_the_top's_vacuum_over_the_bottom's_eV": {"r²SCAN+rVV10": -0.11, "r²SCAN": -0.11, "PBEsol": -0.11, "LDA": -0.11}, "the_film's_own_edges_eV": {"r²SCAN+rVV10": {"top": {"ionisation_energy": 6.69, "electron_affinity": 2.26}, "bottom": {"ionisation_energy": 6.8, "electron_affinity": 2.38}, "gap": 4.42}, "one-shot HSE06": {"top": {"ionisation_energy": 7.44, "electron_affinity": 1.78}, "bottom": {"ionisation_energy": 7.56, "electron_affinity": 1.89}, "gap": 5.67}}, "r²SCAN+rVV10_sites": [{"what": "Al", "depth_under_the_top_layer_A": 6.35, "coordination": 4.7, "bond_A": 1.868, "bader_charge_e": 2.5}, {"what": "H", "depth_under_the_top_layer_A": 4.9, "distances_to_those_before_A": [2.15]}]}}, "r²SCAN+rVV10_structure_with_the_dopants_in_the_top_layer": {"cell_A": [[7.189, 0.0, 0.0], [3.595, 6.325, 0.0], [0.0, 0.0, 33.8]], "fractional_positions": {"H": "0.1181 0.9992 0.7934; 0.9793 0.3531 0.7822; 0.4748 0.0160 0.7766; 0.1972 0.3318 0.7723; 0.5531 0.2678 0.7624; 0.4915 0.0185 0.2251; 0.9875 0.0185 0.2251; 0.5644 0.3693 0.2068; 0.0631 0.3719 0.2066", "O": "0.9973 0.1133 0.7805; 0.0386 0.4448 0.7736; 0.4157 0.1488 0.7628; 0.6216 0.3433 0.7498; 0.6194 0.7324 0.7417; 0.1124 0.7601 0.7360; 0.7297 0.9821 0.7049; 0.2564 0.9937 0.7032; 0.2925 0.3871 0.6979; 0.8445 0.3945 0.6963; 0.4379 0.6288 0.6622; 0.9363 0.6422 0.6594; 0.9584 0.0618 0.6526; 0.4604 0.0685 0.6507; 0.0991 0.2925 0.6178; 0.5983 0.2976 0.6177; 0.6345 0.7244 0.6087; 0.1462 0.7249 0.6083; 0.2711 0.9585 0.5733; 0.7711 0.9563 0.5730; 0.8045 0.3866 0.5646; 0.3032 0.3868 0.5645; 0.4400 0.6165 0.5298; 0.9389 0.6180 0.5298; 0.9759 0.0470 0.5207; 0.4756 0.0471 0.5206; 0.6089 0.2796 0.4858; 0.1091 0.2793 0.4857; 0.1445 0.7080 0.4766; 0.6438 0.7083 0.4766; 0.7787 0.9396 0.4421; 0.2786 0.9396 0.4420; 0.8147 0.3672 0.4329; 0.3156 0.3672 0.4329; 0.9475 0.6021 0.3979; 0.4476 0.6020 0.3978; 0.4855 0.0269 0.3884; 0.9848 0.0270 0.3884; 0.1197 0.2581 0.3553; 0.6193 0.2588 0.3547; 0.1565 0.6840 0.3449; 0.6568 0.6840 0.3449; 0.2871 0.9231 0.3090; 0.7875 0.9224 0.3090; 0.3281 0.3403 0.2982; 0.8294 0.3403 0.2982; 0.4604 0.5770 0.2656; 0.9601 0.5776 0.2652; 0.5049 0.9860 0.2531; 0.0068 0.9860 0.2531; 0.6336 0.2305 0.2182; 0.1327 0.2321 0.2177", "Zr": "0.9313 0.1001 0.7225; 0.4278 0.6265 0.7215; 0.9135 0.6361 0.7202; 0.2795 0.4284 0.6366; 0.7855 0.4273 0.6355; 0.2740 0.9314 0.6347; 0.7750 0.9352 0.6332; 0.6219 0.7508 0.5475; 0.1238 0.7501 0.5474; 0.6189 0.2558 0.5467; 0.1211 0.2531 0.5466; 0.9630 0.0708 0.4599; 0.4629 0.0708 0.4599; 0.9603 0.5756 0.4588; 0.4606 0.5752 0.4585; 0.8056 0.3862 0.3725; 0.3056 0.3863 0.3725; 0.7999 0.8976 0.3701; 0.2995 0.8985 0.3700; 0.6508 0.6966 0.2857; 0.1506 0.6966 0.2857; 0.6412 0.2155 0.2776; 0.1414 0.2150 0.2769", "Al": "0.4339 0.1031 0.7093"}}, "notes_on_the_results": {"doubts": ["The film with the dopants in the middle is only metastable. Another, in which the bonds far from them change by 0.29 Å, lies 0.12 eV a cell lower in r²SCAN+rVV10. No barrier towards the lower film was calculated, so this one may only rest on a shoulder on the way there.", "The undoped film may have such a lower form too, whether or not its own record has found one, so this doesn't show that the dopants cause it."]}, "run_times": ["a crystal's r²SCAN+rVV10 relaxation in VASP, with steps from PET-MAD, 2 runs (12 atoms): 274 to 305 s each on 16 vCPUs (AMD EPYC).", "a search of the faces with the learned potential PET-MAD, 4 runs (72 to 84 atoms): 197 to 737 s each on 16 vCPUs (AMD EPYC, Intel Xeon).", "a film's r²SCAN+rVV10 relaxation in VASP, with steps from PET-MAD, 18 runs (72 to 85 atoms): 824 to 3,205 s each on 16 vCPUs (AMD EPYC, Intel Xeon).", "a search of the dopants' sites with the learned potential PET-MAD, 16 runs (85 atoms): 373 to 1,022 s each on 32 vCPUs (AMD EPYC, Intel Xeon).", "a search of the dopants' sites with the learned potential PET-MAD, 9 runs (85 atoms): 34 to 179 s each on 8 vCPUs (AMD EPYC, Intel Xeon).", "a film's single points in VASP, in r²SCAN+rVV10, r²SCAN, PBEsol and the LDA, with Bader's charges by critic2, 4 runs (84 to 85 atoms): 1,933 to 2,261 s each on 16 vCPUs (AMD EPYC).", "a film's one-shot HSE06 single point in VASP, after one in r²SCAN+rVV10, 4 runs (84 to 85 atoms): 1,527 to 2,185 s each on 32 vCPUs (AMD EPYC, Intel Xeon).", "a crystal's single points in VASP, in r²SCAN+rVV10, r²SCAN, PBEsol and the LDA, with Bader's charges by critic2, 2 runs (10 to 12 atoms): 263 to 283 s each on 8 vCPUs (AMD EPYC).", "a crystal's one-shot HSE06 single point in VASP, after one in r²SCAN+rVV10, 3 runs (10 to 12 atoms): 153 to 312 s each on 8 vCPUs (AMD EPYC).", "a crystal's r²SCAN+rVV10 relaxation in VASP, with steps from PET-MAD (10 atoms): 385 s on 8 vCPUs (AMD EPYC).", "a crystal's single points in VASP, in r²SCAN+rVV10, r²SCAN, PBEsol and the LDA, with Bader's charges by critic2 (12 atoms): 179 s on 16 vCPUs (AMD EPYC).", "a molecule's r²SCAN+rVV10 relaxation in VASP, and its single points in the other functionals (3 atoms): 457 s on 16 vCPUs (AMD EPYC).", "a film's r²SCAN+rVV10 relaxation in VASP, with steps from PET-MAD, 4 runs (85 atoms): 1,085 to 1,915 s each on 32 vCPUs (AMD EPYC, Intel Xeon)."]}